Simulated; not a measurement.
{"material": "amorphous Sb₂₉Ge₂₀Te₄₄Se₇", "family": "infrared chalcogenide glasses", "design": {"base": "Te", "second": "Se", "second_percent": 7, "third": "Sb", "third_percent": 29, "fourth": "Ge", "fourth_percent": 20}, "nominal_atomic_percent": {"Ge": 20.0, "Sb": 29.0, "Se": 7.0, "Te": 44.0}, "method": "One cell of this glass, which learned potentials quenched from the melt and DFT then relaxed. One cell's values scatter about the glass's. The melts were cooled under a load, which was chosen to bring six trial glasses near their measured densities. So fast a quench leaves more disorder than a real glass has, and the composition may really crystallise or unmix. VASP then calculated the cells in r²SCAN+rVV10 at one k-point, without spin. A cell counts as relaxed if no force is over 0.15 eV/Å. A learned potential proposes how the ions follow a strain or a field, and directions in which it slides are pinned. That can leave one cell's modulus a fifth too high. The moduli are Voigt's averages, an upper bound. Neighbours are counted within 0.4 Å of the sum of their covalent radii but not across four-membered rings, and their means are over the atoms. The mean bond length averages each kind of bond's median. The formation energy is from the elements' crystals and molecules, whose runs had their own cutoff and k-meshes, with no correction. The electrons' responses are plain r²SCAN's. The spectrum is of independent electrons on a finer mesh, with the empty bands raised by HSE06's shift. Tauc's line is fitted where α is 100,000 to 400,000 per cm. The index is at 1550 nm, from that spectrum alone. The index leaves out the defects' absorption, below the Tauc gap or under 0.25 eV in r²SCAN. A nearly gapless cell's index can be a fifth from the others'.", "check_against_measurements": {"summary": "Against measurements on chalcogenide films and glasses, this method's mean error, and its root-mean-square error in a change, were: density 3% low and 4% (32 cases, and 1 with no value); Young's modulus 14% low and 20% (32 cases); index 7% high and 11% (18 cases); dielectric constant κ 4% high and 24% (8 cases, and 2 with no value); Tauc gap 22% low and 29% (27 cases). Over amorphous materials of all sorts, they were 1% high and 2% for 50 bond lengths, and 1% high and 13% for 53 coordination numbers. Between like materials the Tauc gap did no better than predicting no change. There were too few cases to judge dielectric constant κ. No formation energy or thermal conductivity was compared.", "properties": {"density": {"bar": "met", "least_change_taken_as_resolved": "10%"}, "Young's modulus": {"bar": "missed, with an error in a change of 20%, against a bar of 13% and 44% for predicting no change", "least_change_taken_as_resolved": "22%"}, "refractive index": {"bar": "missed, with an error in a change of 11%, against a bar of 3.5% and 22% for predicting no change", "least_change_taken_as_resolved": "13%"}, "mean bond length": {"bar": "missed, with an error in a change of 2.7% among films, against a bar of 2% and 22% for predicting no change", "least_change_taken_as_resolved": "4%"}, "mean coordination number": {"bar": "missed, with an error in a change of 13% (15% among films), against a bar of 10% and 69% for predicting no change", "least_change_taken_as_resolved": "17%"}}, "failed": {"Tauc gap, between like materials": "an error in a change of 29%, against a bar of 9% and 24% for predicting no change"}}, "atoms_in_the_cell": {"Ge": 20, "Sb": 30, "Se": 7, "Te": 45}, "density_g_per_cm3": 5.683, "youngs_modulus_gpa": 22.608, "mean_coordination": 2.804, "mean_bond_length_angstrom": 2.785, "formation_energy_ev_per_atom": 0.009, "bulk_modulus_gpa": 18.477, "shear_modulus_gpa": 8.722, "failures": [], "structure_from_the_learned_potential": {"cubic_cell_side_angstrom": 14.783, "positions_angstrom": {"Ge": [[7.406, 0.248, 8.277], [13.681, 12.669, 10.187], [1.086, 0.962, 12.01], [12.824, 5.546, 7.533], [4.375, 13.934, 12.979], [0.853, 0.68, 7.589], [8.961, 9.197, 7.011], [7.079, 0.977, 11.672], [1.184, 5.203, 14.075], [5.806, 2.627, 4.243], [2.113, 4.371, 1.388], [1.541, 10.889, 4.425], [2.574, 7.508, 11.201], [2.813, 9.405, 12.892], [1.794, 0.354, 1.24], [13.433, 2.194, 0.33], [0.958, 4.403, 5.515], [5.255, 9.949, 5.755], [9.779, 3.279, 11.999], [4.609, 2.315, 6.601]], "Sb": [[3.412, 8.321, 0.478], [13.256, 0.3, 6.15], [1.269, 11.54, 13.432], [13.164, 7.305, 10.841], [9.538, 1.285, 5.269], [4.628, 3.457, 0.931], [8.022, 5.387, 4.825], [13.597, 9.392, 7.345], [8.953, 13.333, 0.048], [8.202, 9.383, 14.212], [12.141, 2.014, 4.16], [5.727, 3.103, 10.657], [9.95, 11.288, 10.717], [11.059, 5.737, 14.694], [2.337, 3.954, 9.18], [12.528, 10.209, 13.468], [5.641, 10.215, 0.763], [6.477, 8.263, 11.442], [14.618, 7.895, 2.413], [2.404, 10.062, 8.256], [9.202, 5.34, 8.911], [12.437, 12.353, 5.115], [9.985, 13.462, 4.064], [13.24, 12.572, 2.331], [8.452, 10.834, 3.576], [11.428, 1.234, 8.192], [9.47, 7.278, 3.153], [11.524, 0.071, 2.052], [3.607, 13.411, 6.72], [3.15, 5.19, 12.297]], "Se": [[1.381, 9.986, 1.993], [4.724, 11.228, 8.066], [8.034, 11.806, 12.915], [7.682, 11.206, 6.064], [11.809, 7.713, 8.559], [9.411, 1.067, 11.214], [14.224, 6.416, 5.786]], "Te": [[9.686, 13.762, 8.068], [10.484, 4.653, 6.381], [0.835, 6.857, 9.328], [2.559, 8.633, 5.817], [7.391, 3.028, 8.292], [14.323, 9.857, 11.064], [3.478, 1.728, 13.24], [12.262, 9.371, 4.873], [3.629, 1.352, 9.252], [0.745, 12.169, 7.25], [14.287, 3.632, 12.932], [3.258, 12.715, 0.388], [4.031, 12.054, 4.25], [11.797, 5.557, 2.61], [6.83, 0.551, 14.224], [2.055, 13.103, 11.21], [11.845, 11.454, 8.359], [5.339, 5.121, 3.307], [6.244, 13.755, 10.261], [3.438, 4.987, 6.779], [12.019, 12.793, 12.494], [0.449, 2.71, 2.394], [10.392, 10.375, 0.962], [4.998, 10.576, 12.127], [7.0, 7.311, 6.726], [0.709, 13.817, 3.375], [8.373, 6.391, 0.7], [11.487, 4.257, 10.297], [4.509, 1.118, 2.456], [2.404, 1.182, 5.422], [2.099, 6.264, 3.184], [10.421, 2.989, 14.473], [7.734, 9.995, 9.326], [14.658, 7.441, 14.356], [4.588, 7.368, 9.524], [14.582, 14.658, 14.182], [8.271, 2.493, 3.099], [6.242, 14.564, 5.996], [10.547, 8.743, 11.981], [5.148, 6.473, 13.81], [7.824, 4.963, 11.921], [6.368, 8.777, 3.129], [7.064, 12.94, 2.158], [13.073, 0.582, 10.347], [14.698, 3.181, 7.994]]}}, "structure_relaxed_by_dft": {"cubic_cell_side_angstrom": 14.935, "positions_angstrom": {"Ge": [[7.421, 0.347, 8.33], [13.789, 12.845, 10.46], [1.35, 0.966, 12.194], [13.056, 5.701, 7.66], [4.638, 14.158, 13.276], [0.598, 0.521, 7.714], [9.082, 9.265, 7.08], [7.234, 1.028, 11.854], [1.302, 5.238, 14.346], [5.985, 2.386, 5.034], [2.372, 4.415, 1.514], [1.357, 11.032, 4.59], [2.605, 7.529, 11.264], [2.95, 9.513, 12.956], [1.89, 0.259, 1.225], [13.636, 2.157, 0.541], [0.696, 4.566, 5.245], [5.188, 10.107, 5.806], [9.979, 3.276, 11.962], [3.904, 2.453, 6.579]], "Sb": [[3.648, 8.395, 0.393], [13.231, 14.81, 6.15], [1.464, 11.726, 13.636], [13.214, 7.425, 10.857], [9.484, 1.865, 5.04], [5.065, 3.66, 1.516], [8.179, 5.212, 4.577], [13.929, 9.847, 7.814], [9.267, 13.131, 14.911], [8.202, 9.23, 14.16], [12.289, 1.812, 4.255], [5.908, 3.233, 10.924], [9.952, 11.525, 10.987], [11.491, 5.603, 14.624], [1.667, 3.838, 9.321], [12.737, 10.266, 13.61], [5.918, 10.188, 0.795], [6.542, 8.269, 11.319], [14.891, 8.029, 2.369], [2.599, 10.142, 8.513], [9.288, 5.368, 8.668], [11.903, 12.349, 5.079], [9.471, 14.094, 3.971], [12.92, 12.647, 2.377], [8.652, 10.816, 3.732], [11.579, 1.176, 8.192], [9.739, 7.227, 3.074], [11.394, 0.14, 2.048], [3.602, 13.591, 6.756], [3.11, 5.184, 12.369]], "Se": [[1.499, 10.097, 2.197], [4.855, 11.355, 8.057], [7.956, 11.882, 13.057], [7.704, 11.243, 6.133], [11.975, 7.875, 8.545], [9.529, 1.046, 11.234], [14.241, 6.543, 5.705]], "Te": [[9.681, 14.003, 8.015], [10.8, 4.812, 6.358], [0.773, 6.922, 9.394], [2.464, 8.793, 6.029], [7.242, 3.097, 8.355], [14.51, 9.924, 11.267], [3.579, 1.667, 13.676], [13.265, 9.839, 5.056], [3.499, 1.502, 9.049], [0.812, 12.257, 7.659], [14.163, 3.917, 13.494], [3.433, 12.814, 0.456], [3.964, 12.196, 4.297], [12.137, 5.589, 2.422], [7.016, 0.443, 14.407], [2.16, 13.34, 11.421], [11.97, 11.786, 8.587], [5.36, 5.274, 3.833], [6.243, 14.062, 10.353], [2.982, 4.932, 7.022], [12.131, 12.882, 12.815], [0.615, 2.724, 2.384], [10.287, 10.382, 0.831], [5.079, 10.6, 11.932], [7.302, 7.222, 6.863], [0.409, 13.794, 3.216], [8.701, 6.484, 0.575], [11.618, 4.361, 10.301], [4.71, 1.257, 2.939], [2.05, 0.902, 5.408], [2.114, 6.367, 3.298], [10.618, 2.908, 14.431], [7.929, 10.107, 9.426], [0.236, 7.632, 14.463], [4.565, 7.362, 9.479], [14.826, 14.885, 14.307], [8.79, 3.071, 2.619], [6.275, 14.649, 6.033], [10.706, 8.971, 11.992], [5.175, 6.448, 13.845], [7.924, 4.896, 12.049], [6.69, 8.791, 3.136], [7.319, 12.972, 2.219], [13.128, 0.568, 10.436], [14.435, 3.026, 7.635]]}}, "run_times": ["melt and quench on a learned NEP in LAMMPS, and an anneal on PET-MAD-S 1.6, 6 runs (98 to 102 atoms): 990 to 1,263 s each on 4 vCPUs (AMD EPYC).", "r²SCAN+rVV10 relaxation in VASP, 6 runs (98 to 102 atoms): 643 to 1,740 s each on 16 vCPUs (AMD EPYC, Intel Xeon).", "r²SCAN response to a field in VASP, 3 runs (98 to 102 atoms): 2,286 to 9,237 s each on 16 vCPUs (AMD EPYC, Intel Xeon).", "r²SCAN+rVV10 force constants in VASP, 2 runs (98 to 102 atoms): 533 to 894 s each on 16 vCPUs (AMD EPYC).", "r²SCAN+rVV10 elastic constants in VASP, 6 runs (98 to 102 atoms): 803 to 2,516 s each on 16 vCPUs (AMD EPYC, Intel Xeon).", "HSE06 levels in VASP, 4 runs (98 to 102 atoms): 222 to 278 s each on 16 vCPUs (AMD EPYC, Intel Xeon).", "r²SCAN optical spectrum in VASP, 4 runs (98 to 102 atoms): 455 to 559 s each on 16 vCPUs (AMD EPYC, Intel Xeon).", "r²SCAN response to a field in VASP, with no result: 77 s on 16 vCPUs (AMD EPYC)."]}